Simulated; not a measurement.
{"formula": "AgCuTiSe3", "space_group": "P2_1/m", "property": "orbital make-up of the electronic states", "method": {"name": "r²SCAN, with Löwdin's projections of the states", "program": "our DFT code", "known_error": "In our tests on 61 crystals, our DFT code and VASP agreed within 0.05 eV on a centre and 1 point on a share nine times in ten, but another choice of orbitals often changes a share by 10 to 60% of itself, and typically moves a centre by 0.1 eV, or by 0.3 for an early metal's d and 0.7 for a metal's p."}, "notes": ["Our DFT code projects the states on free atoms' orbitals, made orthogonal by Löwdin's method, and our own script averages over energy, so counts and shares are approximate.", "A shell's centre is the mean energy of the middle 80% of its filled states, over all its element's atoms, and its marks are the means around their 10% and 90% points. Its count includes its share of the bonds, so a formally empty shell has one too.", "Energies are from the valence-band top, and states are counted down to −12 eV, or −17 for Ti 3d and Se 4p. A shell may have gaps between its marks, so its centre is a mean and needn't be a level. Weight in a distant band can pull a mark far out, and the centre too.", "The shares of the highest filled and the lowest empty state are means over any states that are degenerate with them. Those within 0.3 eV can differ, since a flatter band nearby can outweigh that state.", "The rest of the states lies in shells that aren't named, such as most elements' outer s, or in no orbital, as between the atoms. Most metals' empty p shells aren't projected on, so their neighbours' counts and shares take in part of that weight.", "These states are calculated without spin–orbit coupling, which would split Se 4p.", "The remaining notes are on the crystal's structure and ground state.", "r²SCAN puts Cu's and Ag's filled d levels too high, so such a compound's gap is typically 0.6 to 1.1 eV too narrow, and can close."], "structure": {"cell": {"a": 8.539, "b": 3.679, "c": 8.394, "beta": 106.17}, "sites": [["Ag", "2e", 0.1318, 0.25, 0.103], ["Cu", "2e", 0.8938, 0.25, 0.4258], ["Ti", "2e", 0.3316, 0.25, 0.8034], ["Se", "2e", 0.0215, 0.25, 0.7283], ["Se", "2e", 0.6104, 0.25, 0.3755], ["Se", "2e", 0.6528, 0.25, 0.9609]], "relaxed_in": "r²SCAN", "starting_structure": "a calculated one from the Alexandria database"}, "values": {"filled_shells": {"Ag 4d": {"electrons_per_atom": 9.9, "centre_eV": -4.34, "lower_mark_eV": -5.4, "upper_mark_eV": -3.0}, "Cu 3d": {"electrons_per_atom": 9.7, "centre_eV": -2.97, "lower_mark_eV": -4.4, "upper_mark_eV": -1.6}, "Ti 3d": {"electrons_per_atom": 2.7, "centre_eV": -2.97, "lower_mark_eV": -7.1, "upper_mark_eV": -1.2}, "Se 4p": {"electrons_per_atom": 4.7, "centre_eV": -3.52, "lower_mark_eV": -5.8, "upper_mark_eV": -1.2}}, "shares_within_0.3_eV_of_the_valence_band_top_percent": {"Se 4p": 56, "Ti 3d": 21, "Cu 3d": 17, "Ag 4d": 5, "the rest": 2}, "shares_within_0.3_eV_of_the_conduction_band_bottom_percent": {"Ti 3d": 76, "Se 4p": 10, "Cu 3d": 2, "Ag 4d": 1, "the rest": 11}, "shares_of_the_highest_filled_state_percent": {"Se 4p": 53, "Ti 3d": 29, "Cu 3d": 12, "Ag 4d": 5, "the rest": 1}, "shares_of_the_lowest_empty_state_percent": {"Ti 3d": 85, "Se 4p": 8, "Ag 4d": 1, "Cu 3d": 1, "the rest": 5}}, "ground_state": {"method": "r²SCAN", "program": "our DFT code", "energy_above_hull_meV_per_atom": 46, "magnetic_order": "none"}, "run_times": {"this_property": ["Our DFT code, r²SCAN single point with density of states (12 atoms, 128 k-points, 735-point k-mesh for the density of states): 38 s on 16 vCPUs (AMD EPYC)."]}}